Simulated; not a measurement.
{"material": "amorphous In₉₁Si₉ oxide", "nominal_atomic_percent": {"In": 35.76, "O": 60.71, "Si": 3.54}, "how_its_cells_were_made": "The learned potential PET-MAD-S 1.6 cooled 6 melts of about 100 atoms (starting temperature 3300 to 3500 K) at 73 to 220 K/ps, with its pressure corrected to DFT's, to 45% of their starting temperature, and then to 300 K in a few ps. VASP, in r²SCAN+rVV10 without spin, then relaxed each glass's atoms and volume at 0 K. Springs kept the hot anions from pairing. So fast a quench leaves more disorder than a real glass has, and the composition may really crystallise or unmix.", "cell": "Number 2 of 6. One cell's values scatter about the glass's.", "atoms_in_the_cell": {"In": 36, "O": 60, "Si": 3}, "structure": {"method": "A learned potential's quench, last relaxed in r²SCAN+rVV10 by our DFT code.", "cubic_cell_side_angstrom": 10.959, "positions_angstrom": {"In": [[6.21, 0.63, 0.7], [2.0, 2.25, 6.11], [7.55, 6.76, 7.28], [5.0, 3.57, 0.07], [7.6, 9.68, 6.11], [1.48, 4.12, 9.15], [7.91, 0.88, 3.51], [5.44, 5.77, 2.82], [10.53, 3.2, 3.89], [1.32, 10.06, 8.02], [9.2, 8.96, 1.32], [4.72, 2.76, 4.03], [3.77, 1.36, 8.66], [2.48, 2.32, 1.26], [6.96, 6.63, 10.57], [8.92, 6.45, 3.96], [8.8, 4.32, 9.17], [3.67, 6.7, 10.75], [3.37, 10.19, 0.3], [10.62, 7.23, 9.66], [4.59, 7.14, 5.62], [10.56, 1.31, 10.73], [0.34, 4.81, 1.17], [8.71, 9.8, 9.25], [10.68, 5.24, 6.5], [9.84, 1.81, 7.71], [5.36, 9.37, 8.64], [4.34, 10.7, 5.77], [8.06, 3.83, 1.87], [7.19, 3.86, 5.5], [6.94, 1.56, 8.43], [1.31, 8.23, 5.12], [4.96, 4.48, 7.64], [2.14, 5.16, 3.89], [6.24, 9.16, 2.96], [2.2, 10.7, 3.29]], "O": [[8.08, 7.73, 5.49], [5.28, 7.97, 10.24], [9.07, 10.73, 4.81], [10.76, 1.62, 5.84], [2.66, 6.68, 5.12], [9.39, 6.11, 8.05], [10.71, 3.67, 7.99], [5.27, 3.06, 6.09], [3.17, 4.64, 10.44], [7.59, 10.5, 1.95], [0.89, 2.9, 0.01], [9.27, 2.2, 2.56], [2.78, 8.28, 1.03], [10.95, 5.29, 10.21], [8.58, 7.97, 10.48], [6.11, 5.68, 6.14], [10.58, 8.98, 8.64], [8.44, 0.18, 7.56], [3.95, 6.38, 7.77], [6.73, 5.48, 8.8], [7.35, 8.7, 8.04], [1.38, 5.75, 7.66], [6.33, 10.55, 4.61], [3.11, 9.5, 4.62], [0.38, 9.97, 5.91], [4.87, 10.34, 1.75], [1.09, 3.92, 5.26], [6.71, 10.81, 9.82], [1.34, 3.56, 2.62], [1.02, 8.77, 3.03], [0.45, 0.85, 8.84], [7.98, 3.08, 7.37], [3.34, 10.12, 9.22], [1.89, 0.31, 1.33], [5.37, 5.67, 0.76], [6.79, 2.52, 3.86], [8.03, 7.86, 2.58], [2.09, 7.3, 9.53], [4.23, 3.05, 1.99], [0.05, 7.87, 0.81], [3.24, 1.38, 4.5], [3.98, 1.42, 10.77], [7.26, 5.1, 3.4], [9.65, 10.51, 0.08], [6.73, 2.6, 0.79], [9.19, 4.42, 5.19], [5.4, 2.93, 9.04], [2.13, 8.31, 7.15], [1.69, 6.24, 2.07], [2.64, 0.49, 7.01], [2.88, 3.16, 7.84], [4.17, 4.78, 4.07], [5.15, 7.6, 3.61], [8.91, 2.21, 9.7], [10.85, 6.66, 4.9], [5.18, 8.87, 6.57], [8.24, 5.01, 0.14], [9.85, 4.93, 2.6], [0.36, 0.61, 3.67], [5.36, 0.41, 7.55]], "Si": [[2.41, 6.94, 7.96], [1.37, 7.83, 1.76], [10.63, 0.17, 5.05]]}}, "density": {"method": "The volume that VASP's r²SCAN+rVV10 gave after the learned potential's quench.", "known_error": "It was 4% from the measured density (root mean square) in 45 oxide glasses and dense films.", "g_per_cm3": 6.53}, "thermal_conductivity": {"method": "Calculated by the harmonic theory of Allen and Feldman, in r²SCAN+rVV10 without spin, by our plane-wave PAW DFT code. That relaxed the cell's atoms again at its volume, to 0.003 eV/Å, and found its force constants by perturbation theory, at 500 eV and Γ. They were interpolated to 4×4×4 wavevectors, with the long-ranged forces of the Born charges. A mode's diffusivity sums its couplings to the others by the heat flux, and we gave that sum's delta function a Gaussian's standard deviation of 1 meV, which is four spacings of the lower half of the modes. The modes have Bose–Einstein statistics, and the structure is frozen at every temperature. Anharmonicity, the long free paths of sound waves, any electrons' heat and a film's interfaces are left out.", "known_error": "It usually reads low, and it failed its check on films. For about 55 bulk oxide glasses at room temperature, it gave a median 0.8 of the measured value, and 0.65 to 1.1 for eight in ten. About a quarter of those were measured as diffusivities, which we multiplied by our own heat capacities. For 19 oxide and nitride films the median was 0.8 too, but that range was 0.5 to 1.6, and it predicted the changes between one laboratory's films no better than assuming none. In–Zn and In–Ga–Zn oxides read 0.45 to 0.75, and no oxide of Hf or Zr could be checked. Other temperatures are nearly unchecked, and the cold values can be much lower still, as Si₃N₄'s was at 100 K.", "at_300_k_w_per_m_k": 0.729, "along_x_y_and_z_at_300_k_w_per_m_k": [0.705, 0.763, 0.718], "by_temperature_w_per_m_k": {"100 K": 0.423, "150 K": 0.549, "200 K": 0.633, "250 K": 0.69, "300 K": 0.729, "400 K": 0.775, "500 K": 0.8, "600 K": 0.814}}, "dielectric_response": {"method": "Perturbation theory in r²SCAN+rVV10 by our DFT code, on a shifted 2×2×2 mesh, with the ions' part from the harmonic modes at Γ. One soft mode can dominate that part in a cell.", "known_error": "These weren't themselves checked against measurements. In 356 oxide cells both constants were a median 2% above those of a method in VASP, whose static constant erred by about 25% against measured oxides. That one was 1.6 to 1.8 times too high for five of nine films with much La or Zr, and only 0.4 to 0.6 of the four highest measured constants, those of Nb₂O₅, SrTa₂O₆, LaLuO₃ and a bismuth borate.", "electronic_dielectric_constant": 4.33, "static_dielectric_constant": 15.0, "mean_born_charges_e": {"In": 3.24, "O": -2.11, "Si": 3.25}}, "notes_on_the_results": {"remarks": ["1 of the 6 melts showed Bragg peaks at first, and ended amorphous only when cooled again, faster."]}, "run_times": ["r²SCAN+rVV10 relaxation, perturbation theory with a field and Allen–Feldman sums in our DFT code (99 atoms): 665 s on 16 vCPUs (AMD EPYC)."]}